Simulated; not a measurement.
{"formula": "Ba2SrY2Cu2PtO10", "space_group": "C2/m", "property": "Bader charges", "method": {"name": "r²SCAN+U (U = 3 eV on Cu), with Bader's analysis of the density", "program": "our DFT code", "known_error": "In our tests on over 100 crystals, our DFT code's and VASP's mean charges of an element differed by 0.01 e in the median, and by about 0.3 e at most, in perchlorates, where our DFT code's match a calculation with all the electrons."}, "notes": ["Sites are numbered by element in the order of the structure's list, and are given only where an element's atoms differ by 0.05 e or more.", "A Bader charge is not an oxidation state: in a salt it's usually smaller, and in an alloy it also counts how the atoms share the space.", "Our own script averages the atoms' charges, and gives any maximum of the density on a bond between two like atoms of a non-metal or metalloid to those atoms.", "The values leave out spin–orbit coupling.", "The remaining notes are on the crystal's structure and ground state.", "In our tests on ten oxides and oxychlorides of divalent Cu, the gap in r²SCAN with a U missed measured ones by 0.4 eV on average, and was from 1.0 too narrow to 0.4 too wide.", "r²SCAN+U can choose the wrong magnetic order, or give one to a crystal that really has none.", "Where Cu is beyond divalent, the gap and the moments can be false: r²SCAN with a U gave both to LaCuO₃, whose films are paramagnetic metals (Wang et al., arXiv:2504.07369, 2025)."], "values": {"mean_charges_e": {"Ba": 1.58, "Sr": 1.63, "Y": 2.2, "Cu": 1.05, "Pt": 1.44, "O": -1.27}, "charges_of_unlike_sites_e": {"O1": -1.24, "O2": -1.19, "O3": -1.37}, "mean_basin_volumes_Å3": {"Ba": 22.9, "Sr": 16.1, "Y": 12.3, "Cu": 10.3, "Pt": 11.8, "O": 13.3}}, "structure": {"cell": {"a": 12.445, "b": 5.74, "c": 7.333, "beta": 105.52}, "sites": [["Ba", "4i", 0.1499, 0, 0.5276], ["Sr", "2a", 0, 0, 0], ["Y", "4i", 0.3097, 0, 0.1254], ["Cu", "4i", 0.4138, 0, 0.8027], ["Pt", "2d", 0, 0.5, 0.5], ["O", "4i", 0.3335, 0, 0.4531], ["O", "8j", 0.0191, 0.2751, 0.7211], ["O", "8j", 0.1756, 0.2634, 0.1203]], "relaxed_in": "r²SCAN+U (U = 3 eV on Cu)", "starting_structure": "a calculated one from the Materials Project"}, "ground_state": {"method": "r²SCAN+U", "program": "our DFT code", "energy_above_hull_meV_per_atom": 0, "magnetic_order": "antiferromagnetic"}, "run_times": {"this_property": ["Our DFT code, r²SCAN+U single point with Bader charges (18 atoms, 180 k-points, spin-polarised): 69 s on 16 vCPUs (AMD EPYC)."]}}